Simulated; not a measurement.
{"formula": "TiNb", "space_group": "P4/nmm", "property": "electric field gradients and quadrupole couplings", "method": {"name": "r²SCAN", "program": "dft", "known_error": "In our tests on 74 crystals, none a known magnet or with a U, 83 quadrupole couplings lay typically 10% from the measured ones, but small ones can be far off, and in four salts with nearly degenerate d orbitals Fe's Mössbauer splittings were mostly 1.6 to 3 times too large."}, "notes": ["The gradients are for atoms at rest. Vzz is the tensor's principal value of largest size. A coupling is the size of eQVzz/h, for the isotope's tabulated quadrupole moment Q (Stone, IAEA, INDC(NDS)-0833, 2021).", "The gradients are those of the magnetic state, whose order, uneven filling of the orbitals or slight distortion can give a site a gradient or an asymmetry that the structure's symmetry forbids. Where it makes a site's atoms differ, the largest is given. An NQR line leaves out the hyperfine field of that order, which would split it.", "The remaining notes are on the crystal's structure and ground state.", "r²SCAN can give a metal moments that are too large, or that the real one lacks, and can choose the wrong order."], "caution": "Some of these results are doubtful; see the notes after them.", "structure": {"origin_choice": 2, "cell": {"a": 3.308, "c": 6.484}, "sites": [["Ti", "2c", 0.25, 0.25, 0.1308], ["Nb", "2c", 0.25, 0.25, 0.6206]], "relaxed_in": "r²SCAN", "starting_structure": "a calculated one from the Open Quantum Materials Database"}, "values": {"sites": {"Ti": {"Vzz_1e21_V_per_m2": -0.18, "asymmetry": 0.51, "isotope": "49Ti", "quadrupole_coupling_size_MHz": 1.07, "highest_NQR_line_MHz": 0.224}, "Nb": {"Vzz_1e21_V_per_m2": -2.14, "asymmetry": 0.47, "Vzz_axis": "at right angles to c", "isotope": "93Nb", "quadrupole_coupling_size_MHz": 16.6, "highest_NQR_line_MHz": 2.71}}}, "ground_state": {"method": "r²SCAN", "program": "dft", "energy_above_hull_meV_per_atom": 45, "magnetic_order": "antiferromagnetic"}, "notes_on_the_results": {"notes": ["By Löwdin's projections, Nb's d orbitals hold 4.53 electrons, and dxy + dx²−y² − (dxz + dyz)/2 − dz² is +0.04, with z along the axis of Vzz. These counts move charge from anions to cations, so they compare only between sites with like neighbours, and to about 0.03 electron. A positive imbalance makes Vzz more positive, but uneven p orbitals, which aren't counted, often outweigh it.", "At Ti, a coarser mesh of k-points may change the gradient by up to a quarter, or by 0.04 × 10²¹ V/m² where it is small.", "The remaining notes are on the crystal's structure and ground state.", "Another structure of this formula, one from OQMD in space group P2_1/m, lies 5 meV per atom below the crystal.", "In its magnetic order, a distortion strains the crystal by up to 1.6%, which is averaged out in the structure that is given."]}, "run_times": {"this_property": ["r²SCAN single point with electric field gradients, 2 runs (8 atoms, spin-polarised): 26 s (1,260 k-points) and 74 s (2,808 k-points) on 16 vCPUs (Intel Xeon).", "r²SCAN single point (8 atoms, 1,400 k-points, spin-polarised): 37 s on 16 vCPUs (Intel Xeon).", "Together these used 37 vCPU-minutes."]}}